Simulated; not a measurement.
{"formula": "V2OF5", "space_group": "P1", "property": "piezoelectric response", "method": {"name": "r²SCAN+U (U = 1 eV on V), from the Berry phases and stresses of strained cells, the Born charges and the vibrations at Γ, at 0 K, with those charges from Berry phases, and with the electronic permittivity in HSE06, in its magnetic order", "program": "dft", "known_error": "In our tests of r²SCAN on three crystals like wurtzite, d₃₃ was 2 to 20% from the measured one, and a soft crystal's coefficients, or those whose electrons' and atoms' parts largely cancel, can be much further off; none of those tests was on a magnet."}, "notes": ["Perturbation theory here doesn't take r²SCAN with spin, so the electronic permittivity, on which k² and g rest in part, is HSE06's. In our tests HSE06's electronic permittivity was 5% below the measured one in MnO, and 7 to 25% below PBEsol+U's in four oxides.", "The coefficients are the independent ones of one domain, in Voigt's notation, with x along a and y in the plane of a and b. e is for a held strain, and d for a free crystal. Both change sign in the inverted crystal.", "The remaining notes are on the crystal's structure and ground state.", "In our tests on five chlorides and bromides, the gap in r²SCAN with a U was up to 1.5 eV too narrow. We have tested no fluoride, whose gap may be several eV too narrow.", "r²SCAN+U can choose the wrong magnetic order, or give one to a crystal that really has none."], "structure": {"cell": {"a": 5.074, "b": 5.117, "c": 5.288, "alpha": 90.78, "beta": 118.18, "gamma": 119.25}, "sites": [["V", "1a", 0, 0, 0], ["V", "1a", 0.0074, 0.4849, 0.4764], ["O", "1a", 0.0715, 0.3343, 0.2515], ["F", "1a", 0.1135, 0.2533, 0.7576], ["F", "1a", 0.4945, 0.1392, 0.2604], ["F", "1a", 0.4975, 0.8523, 0.7411], ["F", "1a", 0.8842, 0.7421, 0.2429], ["F", "1a", 0.9048, 0.6435, 0.7401]], "relaxed_in": "r²SCAN+U (U = 1 eV on V)", "starting_structure": "a calculated one from the Materials Project"}, "values": {"largest_longitudinal_e_C_per_m2": 0.5, "largest_longitudinal_d_pC_per_N": 3.7, "largest_shear_d_pC_per_N": 5.6, "size_of_hydrostatic_d_pC_per_N": 7.0, "largest_longitudinal_g_mV_m_per_N": 54.3, "largest_thickness_coupling_k2_percent": 2.5, "largest_shear_thickness_coupling_k2_percent": 2.3, "largest_clamped_film_e31f_C_per_m2": 0.37, "largest_harvesting_figure_GPa": 2.2, "e_C_per_m2": {"e11": -0.02, "e12": 0.03, "e13": 0.07, "e14": -0.06, "e15": -0.07, "e16": -0.05, "e21": -0.2, "e22": -0.02, "e23": -0.11, "e24": -0.11, "e25": 0.22, "e26": 0.11, "e31": -0.14, "e32": -0.09, "e33": -0.11, "e34": -0.12, "e35": 0.11, "e36": 0.16}, "d_pC_per_N": {"d11": -0.2, "d12": -0.5, "d13": 0.8, "d14": -1.2, "d15": -0.9, "d16": -0.6, "d21": -3.5, "d22": -1.9, "d23": 0.4, "d24": -0.6, "d25": 3.5, "d26": -0.2, "d31": -2.5, "d32": -2.8, "d33": 0.3, "d34": -1.7, "d35": 0.2, "d36": 2.6}}, "ground_state": {"method": "r²SCAN+U", "program": "dft", "energy_above_hull_meV_per_atom": 2, "magnetic_order": "ferromagnetic"}, "notes_on_the_results": {"notes": ["Elastic constants, with the atoms free and no field: C₁₁ = 70.6, C₁₂ = −27.3, C₁₃ = 22.2, C₂₂ = 73.2, C₂₃ = 30.8, C₃₃ = 118, C₄₄ = 62.5, C₅₅ = 63.5 and C₆₆ = 55.4 GPa, among others.", "The longitudinal e is largest in size along (x, y, z) = (−0.53, 0.56, 0.64), at −0.50 C/m². Of that, −0.02 comes from the electrons with the atoms held, and −0.48 from the atoms' shifts, to which the vibration at 831 cm⁻¹ (77% O and 21% V, by kinetic energy) gives −0.33.", "A plate's most nearly longitudinal thickness vibration has a coupling k² of up to 2.5%, with the plate's normal along (x, y, z) = (−0.31, 0.77, 0.56). Along it, the static permittivity with the cell held is 7.3, and the stiffness against stretching is 117 GPa. A shear thickness vibration's k² is up to 2.3%, with the normal along (x, y, z) = (−0.20, 0.90, 0.38). Its motion is along (x, y, z) = (0.68, −0.36, −0.64), with an e of 0.40 C/m² in size and a stiffness at zero field of 110 GPa. The static permittivity along that normal is 7.0.", "In a film that its substrate holds in the plane, the transverse coefficient e₃₁,f, which is the charge on its faces for a stretch in the plane, is up to 0.37 C/m² in size, with the film's normal along (x, y, z) = (0.64, 0.64, 0.42). With that normal, e₃₁,f is −0.37 C/m² for a stretch along (x, y, z) = (0.75, −0.42, −0.51), against +0.11 for one across that. Of the −0.37, +0.07 comes from the electrons with the atoms held, and −0.44 from the atoms' shifts, to which the vibration at 197 cm⁻¹ (87% F, by kinetic energy) gives −0.35. The harvesting figure e₃₁,f²/ε is up to 2.2 GPa, with the normal along (x, y, z) = (0.64, 0.64, 0.42), where the film's relative permittivity is 6.9.", "In size, the largest longitudinal d is 3.7 pC/N, along (x, y, z) = (−0.57, 0.65, 0.50). The largest voltage coefficient g of a plate with electrodes on its faces, which is d over the free crystal's permittivity, both along its normal, is 54.3 mV m/N, along (x, y, z) = (−0.56, 0.69, 0.47). The largest shear coefficient of any cut is 5.6 pC/N in size, with the field along (x, y, z) = (0.14, 0.96, 0.26), and the shear in the plane normal to the field. The hydrostatic coefficient, which is the polarisation that an equal pressure on all sides gives, is 7.0 pC/N in size.", "For comparison, the crystal was relaxed again and calculated wholly in PBEsol, with a U of 2.4 eV on V. Its volume there is 2.8% larger. Its gap on the k-mesh is then 1.30 eV. That gives a largest longitudinal e of 0.41 C/m² and d of 4.1 pC/N. That relaxation, and any run in PBEsol with phonons or Berry phases, count in this record's times, but not in its values."]}, "run_times": {"this_property": ["r²SCAN+U finite-difference Γ-point phonons with their ground state (8 atoms, 6×6×6 k-mesh, spin-polarised): 19 min on 16 vCPUs (AMD EPYC).", "r²SCAN+U single point with Berry-phase polarisation, 62 runs (8 atoms, spin-polarised): from 19 s (448 k-points) to 40 s (7×7×7 k-mesh) on 16 vCPUs (AMD EPYC), summing to 29 min.", "HSE06 single point (8 atoms, 100 k-points, spin-polarised): 6.7 min on 16 vCPUs (AMD EPYC).", "HSE06 DFPT permittivity and Born charges with their ground state (8 atoms, 100 k-points, further k-points of its own for the field's response, spin-polarised): 3.3 min on 32 vCPUs (AMD EPYC).", "PBEsol+U single point, 4 runs (8 atoms, spin-polarised): from 8 s (48 k-points, light settings) to 22 s (5×5×5 k-mesh) on 4 vCPUs (AMD EPYC), summing to 57 s.", "PBEsol+U search for the lowest filling of the orbitals, 2 runs (8 atoms, 3×3×3 k-mesh, spin-polarised, light settings): 7 to 23 s each on 4 vCPUs (AMD EPYC).", "PBEsol+U relaxation, 2 runs (8 atoms, spin-polarised): 17 s (5×5×5 k-mesh, 8 steps) and 23 s (7×7×7 k-mesh, 2 steps) on 16 vCPUs (AMD EPYC).", "PBEsol+U single point with band energies, 2 runs (8 atoms, 7×7×7 k-mesh, spin-polarised): 12 s (bands at 29 k-points) and 17 s (bands at 262 k-points) on 16 vCPUs (AMD EPYC).", "PBEsol+U DFPT Γ-point phonons, permittivity and Born charges with their ground state (8 atoms, 6×6×6 k-mesh, 6×6×6 k-mesh for the field's response in a reduced basis, 640-point k-mesh for the sum of the electric susceptibility, spin-polarised): 7.9 min on 16 vCPUs (AMD EPYC).", "PBEsol+U single point with Berry-phase polarisation, 13 runs (8 atoms, 7×7×7 k-mesh, spin-polarised): 14 to 21 s each on 16 vCPUs (AMD EPYC), summing to 3.6 min.", "Together these used 20 vCPU-hours."]}}